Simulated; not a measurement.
{"formula": "RbVO(SO4)2", "space_group": "P2_12_12_1", "property": "orbital make-up of the electronic states", "method": {"name": "r²SCAN, with Löwdin's projections of the states", "program": "our DFT code", "known_error": "In our tests on 61 crystals, our DFT code and VASP agreed within 0.05 eV on a centre and 1 point on a share nine times in ten, but another choice of orbitals often changes a share by 10 to 60% of itself, and typically moves a centre by 0.1 eV, or by 0.3 for an early metal's d and 0.7 for a metal's p."}, "notes": ["Our DFT code projects the states on free atoms' orbitals, made orthogonal by Löwdin's method, and our own script averages over energy, so counts and shares are approximate.", "A shell's centre is the mean energy of the middle 80% of its filled states, over all its element's atoms, and its marks are the means around their 10% and 90% points. Its count includes its share of the bonds, so a formally empty shell has one too.", "What a shell has below the lowest energy that is counted, as in the 2s bands of N, O and F, is left out, so its count can be short.", "Energies are from the valence-band top, and states are counted down to −12 eV, or −17 for Rb 4p. A shell may have gaps between its marks, so its centre is a mean and needn't be a level. Weight in a distant band can pull a mark far out, and the centre too.", "The shares of the highest filled and the lowest empty state are means over any states that are degenerate with them. Those within 0.3 eV can differ, since a flatter band nearby can outweigh that state.", "The rest of the states lies in shells that aren't named, such as most elements' outer s, or in no orbital, as between the atoms. Most metals' empty p shells aren't projected on, so their neighbours' counts and shares take in part of that weight.", "These states are calculated without spin–orbit coupling, which would split Rb 4p.", "The remaining notes are on the crystal's structure and ground state.", "The gap in r²SCAN is typically 20 to 30% too narrow, by our tests."], "values": {"filled_shells": {"Rb 4p": {"electrons_per_atom": 6.0, "centre_eV": -7.75, "lower_mark_eV": -7.9, "upper_mark_eV": -7.1}, "V 3d": {"electrons_per_atom": 2.9, "centre_eV": -3.63, "lower_mark_eV": -7.4, "upper_mark_eV": -1.6}, "S 3p": {"electrons_per_atom": 1.2, "centre_eV": -5.93, "lower_mark_eV": -7.6, "upper_mark_eV": -2.7}, "O 2p": {"electrons_per_atom": 4.8, "centre_eV": -2.74, "lower_mark_eV": -6.8, "upper_mark_eV": -0.3}}, "shares_within_0.3_eV_of_the_valence_band_top_percent": {"O 2p": 98, "V 3d": 1, "the rest": 1}, "shares_within_0.3_eV_of_the_conduction_band_bottom_percent": {"V 3d": 79, "O 2p": 17, "S 3p": 1, "the rest": 2}, "shares_of_the_highest_filled_state_percent": {"O 2p": 98, "V 3d": 1, "the rest": 1}, "shares_of_the_lowest_empty_state_percent": {"V 3d": 83, "O 2p": 13, "S 3p": 2, "the rest": 3}}, "structure": {"cell": {"a": 4.952, "b": 8.907, "c": 16.89}, "sites": [["Rb", "4a", 0.225, 0.0868, 0.0618], ["V", "4a", 0.2458, 0.1677, 0.3091], ["S", "4a", 0.2428, 0.3795, 0.5743], ["S", "4a", 0.2479, 0.7715, 0.3006], ["O", "4a", 0.0197, 0.1943, 0.2149], ["O", "4a", 0.0256, 0.9189, 0.8874], ["O", "4a", 0.0435, 0.3313, 0.7626], ["O", "4a", 0.0535, 0.5842, 0.1404], ["O", "4a", 0.2101, 0.2308, 0.8852], ["O", "4a", 0.2149, 0.5123, 0.012], ["O", "4a", 0.2428, 0.3325, 0.3394], ["O", "4a", 0.244, 0.0833, 0.762], ["O", "4a", 0.2427, 0.7764, 0.0542]], "relaxed_in": "r²SCAN", "starting_structure": "a calculated one from the Materials Cloud three-dimensional crystals database, as copied in the data set Massive Atomic Diversity"}, "ground_state": {"method": "r²SCAN", "program": "our DFT code", "energy_above_hull_meV_per_atom": 0, "magnetic_order": "none"}, "notes_on_the_results": {"notes": ["The highest energy at which Rb 4p holds most of the states is −7.65 eV, and the next band begins 0.15 eV above that."]}, "run_times": {"this_property": ["Our DFT code, r²SCAN single point with density of states (52 atoms, 45 k-points, 308-point k-mesh for the density of states): 5.1 min on 16 vCPUs (AMD EPYC)."]}}